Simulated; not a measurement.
{"material": "amorphous Sb₂₈Si₂₇Se₃₅Te₁₀", "family": "infrared chalcogenide glasses", "design": {"base": "Se", "second": "Sb", "second_percent": 28, "third": "Te", "third_percent": 10, "fourth": "Si", "fourth_percent": 27}, "nominal_atomic_percent": {"Sb": 28.0, "Se": 35.0, "Si": 27.0, "Te": 10.0}, "method": "A learned potential (a NEP) cooled 6 melts of about 100 atoms (starting temperature 1200 K) at 0.7 K/ps, under 0.3 GPa, and another, PET-MAD, annealed them. r²SCAN+rVV10 then relaxed each glass's atoms and volume at 0 K. The melts were cooled under a load, which was chosen to bring six trial glasses near their measured densities. So fast a quench leaves more disorder than a real glass has, and the composition may really crystallise or unmix. VASP then calculated the cells in r²SCAN+rVV10 at one k-point, without spin. A cell counts as relaxed if no force is over 0.15 eV/Å. A learned potential proposes how the ions follow a strain or a field, and directions in which it slides are pinned. That can leave one cell's modulus a fifth too high. The moduli are Voigt's averages, an upper bound. Neighbours are counted within 0.4 Å of the sum of their covalent radii but not across four-membered rings, and their means are over the atoms. The mean bond length averages each kind of bond's median. The formation energy is from the elements' crystals and molecules, whose runs had their own cutoff and k-meshes, with no correction. The electrons' responses are plain r²SCAN's. The spectrum is of independent electrons on a finer mesh, with the empty bands raised by HSE06's shift. Tauc's line is fitted where α is 100,000 to 400,000 per cm. The index is at 1550 nm, from that spectrum alone. The index leaves out the defects' absorption, below the Tauc gap or under 0.25 eV in r²SCAN. From that cut up to the foot of the range of Tauc's fit, or to 0.2 eV above the cut if that is higher, ε₂ is capped by a curve of Tauc's form, (1 − cut/E)², which is scaled to meet the spectrum there, so that ε₂ falls to zero with no step. That shape is a choice. The index's standard error holds the cut and the cap still. A nearly gapless cell's index can be a fifth from the others'.", "check_against_measurements": {"summary": "Against measurements on chalcogenide films and glasses, this method's mean error, and its root-mean-square error in a change, were: density 3% low and 4% (32 cases, and 1 with no value); Young's modulus 14% low and 20% (32 cases); index 7% high and 11% (18 cases); dielectric constant κ 4% high and 24% (8 cases, and 2 with no value); Tauc gap 22% low and 29% (27 cases). Over amorphous materials of all sorts, they were 1% high and 2% for 50 bond lengths, and 1% high and 13% for 53 coordination numbers. Between like materials the Tauc gap did no better than predicting no change. There were too few cases to judge dielectric constant κ. No formation energy or thermal conductivity was compared. The check didn't have the cap on the spectrum, so the errors with that are untested.", "properties": {"density": {"bar": "met", "least_change_taken_as_resolved": "10%"}, "Young's modulus": {"bar": "missed, with an error in a change of 20%, against a bar of 13% and 44% for predicting no change", "least_change_taken_as_resolved": "22%"}, "refractive index": {"bar": "missed, with an error in a change of 11%, against a bar of 3.5% and 22% for predicting no change", "least_change_taken_as_resolved": "13%"}, "mean bond length": {"bar": "missed, with an error in a change of 2.7% among films, against a bar of 2% and 22% for predicting no change", "least_change_taken_as_resolved": "4%"}, "mean coordination number": {"bar": "missed, with an error in a change of 13% (15% among films), against a bar of 10% and 69% for predicting no change", "least_change_taken_as_resolved": "17%"}}, "failed": {"Tauc gap, between like materials": "an error in a change of 29%, against a bar of 9% and 24% for predicting no change"}}, "density_g_per_cm3": {"mean": 4.423, "standard_error": 0.02, "cells": 6}, "youngs_modulus_gpa": null, "refractive_index": {"mean": 3.365, "standard_error": 0.045, "cells": 4}, "tauc_gap_ev": {"mean": 0.801, "standard_error": 0.078, "cells": 4}, "mean_coordination": {"mean": 2.84, "standard_error": 0.007, "cells": 6}, "mean_bond_length_angstrom": {"mean": 2.527, "standard_error": 0.002, "cells": 6}, "formation_energy_ev_per_atom": {"mean": -0.133, "standard_error": 0.005, "cells": 6}, "reuss_lower_bound_on_youngs_modulus_gpa": null, "neighbours": {"Sb": {"Sb": {"number": 1.726, "median_distance_angstrom": 2.908}, "Se": {"number": 0.375, "median_distance_angstrom": 2.644}, "Si": {"number": 0.565, "median_distance_angstrom": 2.622}, "Te": {"number": 0.363, "median_distance_angstrom": 2.844}}, "Se": {"Sb": {"number": 0.3, "median_distance_angstrom": 2.644}, "Si": {"number": 1.71, "median_distance_angstrom": 2.301}}, "Si": {"Sb": {"number": 0.586, "median_distance_angstrom": 2.622}, "Se": {"number": 2.216, "median_distance_angstrom": 2.301}, "Si": {"number": 0.802, "median_distance_angstrom": 2.36}, "Te": {"number": 0.389, "median_distance_angstrom": 2.538}}, "Te": {"Sb": {"number": 1.017, "median_distance_angstrom": 2.844}, "Si": {"number": 1.05, "median_distance_angstrom": 2.538}, "Te": {"number": 0.033, "median_distance_angstrom": 2.806}}}, "spectrum": {"note": "Near and below the gap it includes the defect states that so fast a quench leaves. There one cell's transition can dominate, and so coarse a mesh can exaggerate it.", "photon_energy_ev": [0.3, 0.8, 1.3, 1.8, 2.3, 2.8, 3.3, 3.8], "epsilon_2": [0.0, 3.319, 3.904, 5.418, 7.272, 8.699, 10.076, 10.633]}, "each_cells_hse06_gap_between_levels_at_gamma_ev": [0.552, 0.606, 0.685, 0.501], "hse06_shift_of_the_spectrum_ev": 0.316, "each_cells_refractive_index": [3.385, 3.392, 3.445, 3.234], "notes_on_the_results": {"why_null": "Values of youngs_modulus_gpa and reuss_lower_bound_on_youngs_modulus_gpa that aren't known to be sound are left out.", "remarks": ["Cell 1 gave no response to a field. Its gap in r²SCAN is under 0.25 eV, which is too narrow for a finite field.", "Cell 2 gave no response to a field. Its gap in r²SCAN is under 0.25 eV on the spectrum's finer mesh, which is too narrow for a finite field, and its response is left out.", "Cell 3 gave no response to a field. Its ε∞ was very uneven or far too large, as a level in the gap can make it, and is left out.", "Cell 4 gave no response to a field. Its gap in r²SCAN is under 0.25 eV, which is too narrow for a finite field.", "HSE06's highest filled and lowest empty levels at Γ may be a defect's.", "HSE06's shift is how much further apart it puts the six levels on each side of the gap, on average, than r²SCAN does.", "Tauc's line is fitted to the cells' mean r²SCAN spectrum of independent electrons, raised by HSE06's shift, where α is 100,000 to 400,000 cm⁻¹.", "The cells that have a spectrum have a mean density of 4.428 g/cm³.", "The index depends on the place and the shape of its cut. With a linear ramp from 0.2 eV below the cut to 0.2 eV above it, in place of the cap, it would be 3.552."]}, "run_times": ["melt and quench on a learned NEP in LAMMPS, and an anneal on PET-MAD-S 1.6, 6 runs (100 atoms): 1,119 to 1,245 s each on 4 vCPUs (AMD EPYC).", "r²SCAN+rVV10 relaxation in VASP, 6 runs (100 atoms): 448 to 932 s each on 16 vCPUs (AMD EPYC, Intel Xeon).", "r²SCAN response to a field in VASP, with no result, 2 runs: 104 to 108 s each on 16 vCPUs (AMD EPYC).", "r²SCAN+rVV10 elastic constants in VASP, 6 runs (100 atoms): 775 to 1,178 s each on 16 vCPUs (AMD EPYC, Intel Xeon).", "HSE06 levels in VASP, 4 runs (100 atoms): 145 to 199 s each on 16 vCPUs (AMD EPYC, Intel Xeon).", "r²SCAN optical spectrum in VASP, 4 runs (100 atoms): 341 to 1,039 s each on 16 vCPUs (AMD EPYC, Intel Xeon).", "r²SCAN response to a field in VASP, 2 runs (100 atoms): 3,181 to 6,173 s each on 16 vCPUs (AMD EPYC).", "r²SCAN+rVV10 force constants in VASP, 2 runs (100 atoms): 442 to 639 s each on 16 vCPUs (AMD EPYC, Intel Xeon)."]}